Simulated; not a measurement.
{"formula": "Ta5Mn24", "space_group": "I-43m", "property": "magnetic moments under pressure", "method": {"name": "r²SCAN, from cells of slightly less and more volume with the shape and atoms relaxed, at 0 K", "program": "dft", "known_error": "In our tests of r²SCAN on three strongly magnetic metals, the net moment's fall with pressure was within 12% of the measured one in two of them, but three times too small in YFe₂, and in 29 crystals whose d ln m/d ln V was 1 or more, another meta-GGA found no magnetic order in half, and typically differed by a factor of two in the rest."}, "notes": ["r²SCAN can give V, Cr or Mn moments that are too large, or that the real metal lacks, and may then make it far too soft. In one test, on ten metals in which a third or more of the atoms were of those elements and had at least 1 μB, three bulk moduli were 24 to 43% below the measured ones, and the rest within 18%.", "The values leave out spin–orbit coupling.", "The remaining notes are on the crystal's structure and ground state.", "r²SCAN can give a metal moments that are too large, or that the real one lacks, and can choose the wrong order.", "r²SCAN's large moments on Mn made several metals' volumes over 5% too large in our tests."], "caution": "The crystal's structure or ground state is in some doubt; see the notes after the results.", "structure": {"cell": {"a": 9.361}, "sites": [["Ta", "2a", 0, 0, 0], ["Ta", "8c", 0.1821, 0.1821, 0.1821], ["Mn", "24g", 0.0907, 0.0907, 0.7199], ["Mn", "24g", 0.1414, 0.1414, 0.4691]], "relaxed_in": "r²SCAN", "starting_structure": "a calculated one from the Alexandria database"}, "values": {"log_moment_slope_with_log_volume": 1.35, "hydrostatic_bulk_modulus_GPa": 83.2}, "ground_state": {"method": "r²SCAN", "program": "dft", "energy_above_hull_meV_per_atom": 57, "magnetic_order": "antiferromagnetic"}, "notes_on_the_results": {"notes": ["With 2% less and more volume (steps of 0.02 in ln V), and the shape and atoms relaxed, in the same magnetic order, the pressure changes by +1.72 and −1.61 GPa, which is a bulk modulus of 83.2 GPa.", "The integral of the spin density's size, which is 2.88 μB per atom, changes by −2.78% when squeezed and by +2.63% when stretched, so d ln m/d ln V is 1.35.", "The remaining notes are on the crystal's structure and ground state.", "In its magnetic order, a distortion strains the crystal by up to 0.5% and shifts atoms by up to 0.06 Å, which is averaged out in the structure that is given."]}, "run_times": {"this_property": ["r²SCAN relaxation in a fixed cell, 5 runs (29 atoms, 6×6×6 k-mesh, spin-polarised): from 2.0 min (4 steps) to 3.0 min (5 steps) on 16 vCPUs, summing to 12 min."]}}